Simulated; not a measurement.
{"material": "amorphous SiO₂/largely crystalline HfO₂ with an oxide layer of 75% Gd and 25% Zr", "family": "dipole layers between amorphous silica and largely crystalline hafnia", "design": {"dopant": "Zr", "codopant": "Gd", "share": 75}, "added_cations_1e14_per_cm2": {"Gd": 5.44, "Zr": 1.81}, "method": "Learned potentials made this structure. NEP89 quenched the two films, and PET-MAD relaxed them, and then, with every mass set to 25 u, melted the middle of the stack at 5000 K, held it at 3200 K for 4.5 ps, cooled it to 1400 K in 9 ps and then to 100 K, and relaxed it. r²SCAN in VASP at 420 eV (PAW, Γ point, dipole correction) then relaxed it for up to 12 steps, towards 0.12 eV/Å. Atoms tagged 0 stayed where the potentials put them, and those tagged 2 moved as one body. A threshold shift is the vacuum step of a blank, which is the same stack with a layer of HfO₂, less this stack's. The learned potential is poor for open 4f shells, so it melted Y in place of Gd, and only the DFT relaxation tells the two apart. There Gd is trivalent, with its 4f electrons held in the core, so their levels are left out of the gap. Our DFT code has no PAW file of Eu, Gd or Yb with 4f in the core, so VASP calculated these cells. The undoped ones are our DFT code's.", "check_against_measurements": "This method missed its check: for six elements, differences between mean shifts were 0.32 V off, where 0.25 was allowed and predicting no change gives 0.44. That supports a large change's direction, and not its size. The other quantities are unchecked. Measured with Gd alone, in other stacks: about −0.35 V from a cap of unknown dose, though +0.11 V without the gate's silicon overlayer (Caraveo-Frescas et al., Applied Physics Letters, 2012). No measured shift was compared for Zr.", "limits": "There is no silicon channel, gate metal or fixed charge, and the layer was put at the interface by hand. The potentials have no explicit long-range electrostatics. PET-MAD's energies favour large dipoles more than r²SCAN's do, so it probably exaggerates differences between layers. The slab's free faces can set its gap. The melt's height is fixed by an assumed volume for each oxide, which the added thickness mostly repeats.", "note": "This is one small glass. Its step scatters from glass to glass by 0.6 to 1.2 V, depending on the layer, so only the mean of many is a prediction. A state's shares are of its weight inside VASP's PAW spheres, and another division would give other shares.", "zero_of_the_shifts": "The blank only adds HfO₂ to HfO₂, which should shift nothing, yet its vacuum step lies 0.26 ± 0.05 V from that of the stack with no layer, for an unknown cause. So the zero of these shifts is unsure by about that much, and those from the blank were mostly more negative than the measured ones. This layer's mean shift is negative from the blank and positive from the stack with no layer, so the calculation doesn't show which way it moves a threshold.", "threshold_shift_of_all_cells_V": {"mean": -0.244, "standard_error": 0.07, "cells": 128, "mean_from_the_stack_with_no_layer": 0.021}, "r2SCAN": {"vacuum_step_hafnia_less_silica_eV": -0.838, "slab_gap_eV": 4.031, "highest_filled_state_shares": {"O": 0.91, "Si": 0.0, "Hf": 0.05, "Zr": 0.0, "Gd": 0.04}, "lowest_empty_state_shares": {"O": 0.13, "Si": 0.01, "Hf": 0.09, "Zr": 0.72, "Gd": 0.06}, "threshold_shift_V": -0.078, "largest_force_left_eV_per_angstrom": 0.143, "dopants": {"Gd": {"effective_coordination_number": 5.14, "oxygen_bond_angstrom": 2.275, "share_of_its_oxygens_on_Si": 0.32, "share_of_its_oxygens_on_Hf": 0.55}, "Zr": {"effective_coordination_number": 5.46, "oxygen_bond_angstrom": 2.099, "share_of_its_oxygens_on_Si": 0.1, "share_of_its_oxygens_on_Hf": 0.8}}, "Si_O_Si_bridges": 45, "oxygens_on_one_Si": 6, "O_O_bonds": 0}, "structure_from_the_learned_potentials": {"cell_angstrom": [10.5, 10.5, 30.0], "elements": "O O O O O O O O O O Si O O Si O Si O Si Si Si O O Si O Si Si O O O O O O O O O Si Si Si Si O O O O Si Si Si Si O O O O O O Si O Si Si Si O Si Si O O O Si O O O O O O O O O Hf O O Hf O O O O Hf Hf O Hf Hf O O O O O O O Hf Hf Hf O O O Hf O O O O Hf O O O O O Hf Hf O O O O Hf O O O Hf Hf O O Hf Hf O O O Hf O Hf O O Hf Hf O Hf O Hf O O O Zr Gd O O O O Gd O O O Zr O O Gd Gd O O Gd O Gd O", "tags": "111111010110011001101100110001111110100000001100101011010100010101000000212212122222111121121111122112211112221212222211212122112222211111212211111111111111111111111", "positions_angstrom": [[1.66, 4.947, 12.09], [2.456, 7.406, 12.514], [9.665, 10.073, 11.057], [1.541, 0.37, 9.956], [9.821, 4.458, 11.156], [1.086, 1.1, 14.282], [4.453, 9.65, 7.069], [9.707, 5.925, 17.224], [8.537, 1.467, 6.62], [8.939, 6.895, 11.113], [2.968, 5.945, 12.161], [7.376, 3.233, 5.307], [0.946, 4.693, 7.309], [4.325, 3.895, 14.168], [5.502, 0.718, 11.078], [6.876, 3.673, 9.231], [5.668, 2.308, 6.832], [4.363, 1.477, 12.066], [1.784, 1.911, 10.465], [7.638, 4.477, 6.348], [7.46, 4.771, 10.26], [7.042, 2.103, 9.623], [7.037, 1.801, 6.093], [3.736, 7.984, 9.128], [0.151, 1.798, 13.191], [0.026, 10.307, 9.75], [4.227, 7.091, 6.721], [0.634, 2.072, 6.901], [2.06, 8.692, 7.202], [9.936, 5.94, 13.353], [3.835, 5.268, 13.381], [3.957, 5.995, 10.83], [5.535, 4.569, 15.056], [0.686, 1.991, 11.666], [10.412, 3.404, 13.553], [10.15, 5.696, 7.333], [9.007, 7.121, 12.728], [1.544, 3.213, 7.638], [5.978, 0.838, 9.48], [6.539, 0.26, 5.716], [0.088, 8.867, 9.035], [5.784, 6.479, 8.698], [7.687, 3.846, 7.846], [4.573, 2.698, 7.958], [6.417, 8.273, 12.338], [4.822, 7.039, 9.912], [0.469, 8.68, 7.453], [9.09, 5.178, 6.208], [5.876, 7.862, 10.866], [5.279, 3.87, 8.873], [3.765, 0.358, 13.008], [10.352, 9.984, 6.677], [3.235, 2.166, 11.095], [8.947, 9.959, 12.468], [9.738, 0.863, 8.808], [0.132, 4.662, 12.535], [5.798, 6.813, 7.091], [8.927, 5.484, 10.288], [4.536, 1.378, 8.914], [9.944, 0.983, 7.207], [3.575, 8.362, 7.539], [7.394, 7.118, 13.128], [6.461, 5.6, 6.262], [3.146, 5.588, 17.281], [6.073, 9.755, 6.932], [4.787, 2.761, 13.069], [9.519, 5.755, 8.826], [6.605, 8.215, 6.78], [3.15, 3.108, 7.298], [6.627, 10.364, 8.348], [1.504, 2.949, 9.226], [10.481, 7.232, 6.936], [4.668, 1.313, 22.875], [1.111, 5.064, 18.966], [1.166, 8.034, 24.265], [1.164, 9.288, 22.682], [9.908, 0.4, 17.251], [6.415, 5.45, 23.164], [4.51, 2.651, 18.587], [1.168, 6.563, 22.877], [6.414, 4.075, 24.635], [8.162, 9.29, 22.682], [9.916, 5.452, 23.165], [4.668, 2.783, 24.266], [2.92, 0.533, 17.206], [1.19, 3.733, 20.509], [9.963, 1.091, 19.27], [9.925, 5.199, 20.969], [8.165, 6.566, 22.875], [8.152, 5.152, 19.107], [2.986, 10.431, 21.0], [1.169, 4.037, 22.685], [4.761, 5.163, 19.146], [6.412, 7.875, 20.688], [2.954, 6.444, 19.256], [1.21, 8.964, 20.588], [2.921, 1.108, 19.2], [2.918, 1.635, 24.692], [2.915, 4.076, 24.643], [10.118, 3.384, 16.528], [8.195, 3.757, 20.618], [9.911, 1.637, 24.692], [2.918, 6.887, 24.693], [6.542, 8.367, 16.248], [8.047, 0.079, 19.117], [6.417, 6.473, 19.205], [9.967, 2.636, 20.74], [6.415, 9.327, 24.64], [8.166, 1.318, 22.866], [4.666, 6.565, 22.873], [2.996, 7.914, 20.721], [9.913, 0.2, 23.166], [4.698, 3.744, 20.578], [6.414, 6.884, 24.692], [9.916, 6.886, 24.691], [4.672, 9.29, 22.68], [4.663, 4.038, 22.684], [2.915, 0.201, 23.165], [3.77, 8.191, 15.572], [8.458, 2.632, 18.733], [1.165, 1.313, 22.882], [4.746, 9.146, 20.588], [4.667, 8.034, 24.264], [9.847, 10.445, 21.007], [2.916, 9.328, 24.634], [8.166, 2.784, 24.261], [6.444, 1.596, 18.549], [6.421, 10.337, 21.138], [8.166, 4.042, 22.679], [6.42, 1.634, 24.689], [8.165, 8.035, 24.266], [9.914, 4.078, 24.636], [6.418, 0.198, 23.164], [2.884, 5.19, 20.937], [1.199, 2.357, 18.728], [9.922, 6.505, 19.291], [8.085, 9.142, 20.601], [4.666, 7.783, 18.77], [1.166, 2.786, 24.269], [1.196, 7.556, 18.952], [2.917, 5.448, 23.169], [9.911, 9.328, 24.637], [9.883, 7.945, 20.735], [6.438, 2.652, 20.453], [4.803, 4.252, 17.078], [3.118, 9.02, 13.702], [6.446, 0.357, 17.012], [6.609, 3.098, 17.134], [1.189, 10.398, 19.232], [6.459, 5.178, 21.005], [8.134, 9.485, 17.143], [7.377, 9.592, 12.281], [3.344, 3.493, 15.445], [5.191, 8.309, 13.344], [8.394, 4.155, 17.274], [8.179, 7.82, 18.809], [9.572, 8.592, 13.183], [5.571, 6.926, 15.112], [1.086, 4.992, 16.741], [2.944, 2.643, 20.671], [4.797, 0.079, 19.111], [1.079, 1.458, 16.418], [6.347, 5.718, 17.199], [4.675, 9.477, 17.077], [9.26, 0.868, 13.212]]}, "structure_after_r2SCAN": {"cell_angstrom": [10.5, 10.5, 30.0], "elements": "O O O O O O O O O O Si O O Si O Si O Si Si Si O O Si O Si Si O O O O O O O O O Si Si Si Si O O O O Si Si Si Si O O O O O O Si O Si Si Si O Si Si O O O Si O O O O O O O O O Hf O O Hf O O O O Hf Hf O Hf Hf O O O O O O O Hf Hf Hf O O O Hf O O O O Hf O O O O O Hf Hf O O O O Hf O O O Hf Hf O O Hf Hf O O O Hf O Hf O O Hf Hf O Hf O Hf O O O Zr Gd O O O O Gd O O O Zr O O Gd Gd O O Gd O Gd O", "tags": "111111010110011001101100110001111110100000001100101011010100010101000000212212122222111121121111122112211112221212222211212122112222211111212211111111111111111111111", "positions_angstrom": [[1.783, 4.881, 12.263], [2.543, 7.312, 12.826], [9.741, 10.047, 11.084], [1.566, 0.346, 9.869], [9.966, 4.457, 11.12], [1.38, 1.007, 13.975], [4.453, 9.65, 7.069], [10.958, 5.984, 16.782], [8.537, 1.467, 6.62], [9.057, 6.869, 11.098], [3.072, 5.925, 12.26], [7.376, 3.233, 5.307], [0.946, 4.693, 7.309], [4.672, 3.823, 13.949], [5.518, 0.568, 11.031], [6.876, 3.673, 9.231], [5.668, 2.308, 6.832], [4.464, 1.38, 12.048], [1.795, 1.866, 10.433], [7.638, 4.477, 6.348], [7.522, 4.73, 10.276], [7.018, 2.107, 9.643], [7.037, 1.801, 6.093], [3.736, 7.984, 9.128], [0.24, 1.711, 13.119], [0.036, 10.304, 9.742], [4.227, 7.091, 6.721], [0.634, 2.072, 6.901], [2.06, 8.692, 7.202], [9.972, 5.852, 13.355], [4.133, 5.259, 13.327], [3.92, 6.058, 10.847], [5.999, 4.325, 14.761], [0.624, 1.966, 11.552], [10.419, 3.295, 13.509], [10.15, 5.696, 7.333], [9.087, 7.052, 12.715], [1.544, 3.213, 7.638], [5.978, 0.838, 9.48], [6.539, 0.26, 5.716], [0.088, 8.867, 9.035], [5.784, 6.479, 8.698], [7.687, 3.846, 7.846], [4.573, 2.698, 7.958], [6.499, 8.214, 12.285], [4.827, 7.048, 9.91], [0.469, 8.68, 7.453], [9.09, 5.178, 6.208], [5.927, 7.845, 10.82], [5.279, 3.87, 8.873], [4.048, 0.356, 13.19], [10.352, 9.984, 6.677], [3.222, 1.994, 11.158], [9.023, 9.892, 12.489], [9.738, 0.863, 8.808], [0.206, 4.588, 12.552], [5.798, 6.813, 7.091], [8.993, 5.449, 10.297], [4.536, 1.378, 8.914], [9.944, 0.983, 7.207], [3.575, 8.362, 7.539], [7.464, 7.02, 13.022], [6.461, 5.6, 6.262], [4.562, 5.636, 16.771], [6.073, 9.755, 6.932], [5.048, 2.741, 12.793], [9.519, 5.755, 8.826], [6.605, 8.215, 6.78], [3.15, 3.108, 7.298], [6.627, 10.364, 8.348], [1.504, 2.949, 9.226], [10.481, 7.232, 6.936], [5.963, 1.241, 22.386], [2.455, 5.047, 18.464], [2.461, 7.962, 23.776], [2.458, 9.216, 22.192], [11.127, 0.372, 16.85], [7.71, 5.377, 22.675], [5.828, 2.614, 18.2], [2.463, 6.49, 22.388], [7.709, 4.003, 24.145], [9.457, 9.218, 22.193], [11.21, 5.379, 22.675], [5.963, 2.71, 23.777], [4.149, 0.729, 16.759], [2.448, 3.707, 20.027], [11.23, 1.039, 18.791], [11.251, 5.151, 20.472], [9.46, 6.493, 22.385], [9.446, 5.128, 18.664], [4.258, 10.38, 20.54], [2.464, 3.964, 22.196], [6.038, 5.14, 18.748], [7.697, 7.839, 20.27], [4.248, 6.43, 18.82], [2.48, 8.92, 20.111], [4.138, 1.109, 18.777], [4.212, 1.563, 24.203], [4.21, 4.004, 24.154], [11.397, 3.459, 16.181], [9.502, 3.705, 20.146], [11.206, 1.564, 24.203], [4.213, 6.814, 24.203], [7.422, 8.341, 15.772], [9.284, 0.023, 18.638], [7.707, 6.464, 18.808], [11.237, 2.598, 20.3], [7.71, 9.254, 24.151], [9.461, 1.246, 22.377], [5.961, 6.492, 22.384], [4.271, 7.879, 20.256], [11.208, 0.128, 22.676], [5.98, 3.691, 20.142], [7.709, 6.812, 24.202], [11.211, 6.814, 24.201], [5.967, 9.217, 22.19], [5.958, 3.965, 22.194], [4.21, 0.128, 22.675], [4.345, 8.239, 15.678], [9.732, 2.587, 18.292], [2.46, 1.241, 22.392], [6.019, 9.106, 20.117], [5.962, 7.962, 23.775], [11.122, 10.383, 20.518], [4.211, 9.255, 24.144], [9.461, 2.712, 23.772], [7.79, 1.546, 18.144], [7.698, 10.301, 20.646], [9.461, 3.97, 22.19], [7.715, 1.561, 24.2], [9.46, 7.962, 23.776], [11.209, 4.005, 24.147], [7.713, 0.125, 22.675], [4.166, 5.154, 20.476], [2.422, 2.322, 18.357], [11.219, 6.467, 18.812], [9.361, 9.101, 20.118], [5.974, 7.739, 18.37], [2.461, 2.714, 23.78], [2.486, 7.515, 18.508], [4.212, 5.376, 22.68], [11.206, 9.255, 24.148], [11.146, 7.908, 20.224], [7.736, 2.634, 20.005], [6.18, 4.176, 16.823], [3.334, 8.992, 13.925], [7.709, 0.385, 16.56], [7.917, 3.065, 16.707], [2.479, 10.35, 18.764], [7.757, 5.145, 20.543], [9.287, 9.407, 16.589], [7.46, 9.53, 12.264], [3.549, 3.389, 15.049], [5.303, 8.218, 13.313], [9.677, 4.191, 16.819], [9.392, 7.783, 18.343], [9.639, 8.519, 13.202], [6.026, 6.844, 15.094], [2.425, 5.103, 16.198], [4.219, 2.624, 20.212], [6.025, 0.065, 18.67], [2.255, 1.611, 15.902], [7.604, 5.641, 16.764], [5.794, 9.657, 16.631], [9.373, 0.76, 13.283]]}, "run_times": ["melt and quench of 2 cells with the learned potential PET-MAD, 64 runs (165 atoms): 2,067 to 12,737 s each on 4 vCPUs (AMD EPYC, Intel Xeon).", "r²SCAN relaxation in VASP, 128 runs (165 atoms): 1,001 to 4,158 s each on 16 vCPUs (AMD EPYC, Intel Xeon).", "HSE06 single point in VASP, 4 runs (165 atoms): 1,374 to 1,859 s each on 16 vCPUs (AMD EPYC, Intel Xeon)."]}